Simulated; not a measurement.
{"formula": "LaBiTe", "space_group": "Pnma", "property": "relaxed structure and formation energy", "method": {"name": "r²SCAN+rVV10", "program": "dft"}, "notes": ["The values with spin–orbit coupling rest on a further run, with no atom moved. All the others leave it out.", "The hull is built from a list of measured and predicted phases of these elements, in the same method. Most of those were relaxed by a learned potential and then loosely by DFT, which in a few left the potential's cell as it was.", "Without spin–orbit coupling, which lowers free atoms of Tl, Pb, Bi and Po, the cohesive energy is too high.", "The formation energy is relative to double hcp La, rhombohedral Bi and trigonal Te.", "Its two gaps alone don't show whether spin–orbit coupling has inverted the bands.", "Without spin–orbit coupling, the gap in r²SCAN+rVV10 of a compound of Pb, Bi or Po can be far wider than the real one, as it is in PbTe and Bi₂Te₃.", "With spin–orbit coupling a gap in r²SCAN+rVV10 is usually too narrow, unless the bands are inverted, so it needn't be nearer the real one than the gap without."], "caution": "Some of these results are doubtful; see the notes after them.", "values": {"formation_energy_eV_per_atom": -1.387, "energy_above_hull_meV_per_atom": 45, "cohesive_energy_eV_per_atom": 4.48, "band_gap_eV": 0.36, "gap_is_direct": false, "least_direct_gap_eV": 0.61, "density_g_per_cm3": 8.04, "volume_Å3_per_atom": 32.73, "magnetic_order": "none", "formation_energy_with_spin_orbit_eV_per_atom": -1.377, "band_gap_with_spin_orbit_eV": 0.26, "least_direct_gap_with_spin_orbit_eV": 0.42, "dimensions_of_bonding": 3, "is_polar": false, "nearest_neighbours_Å": {"Bi–Bi": 3.03, "La–Te": 3.29}, "neighbours": {"La": "5 Te (2 at 3.29, 2 at 3.41 and 1 at 3.58 Å) and 4 Bi (1 at 3.37, 2 at 3.42 and 1 at 3.46 Å)", "Bi": "2 Bi at 3.03 Å (94° apart), 4 La (1 at 3.37, 2 at 3.42 and 1 at 3.46 Å) and 2 Te at 3.53 Å [3 more Te at 4.20 to 4.23 Å]", "Te": "5 La (2 at 3.29, 2 at 3.41 and 1 at 3.58 Å) and 2 Bi at 3.53 Å"}, "lowest_mixture_of_other_formulas": [{"formula": "La2Te3", "space_group": "Pnma", "share_of_atoms": 0.556, "formation_energy_eV_per_atom": -1.885, "structure_is_by_analogy": true}, {"formula": "LaBi2", "space_group": "C2/m", "share_of_atoms": 0.333, "formation_energy_eV_per_atom": -0.887, "structure_is_from": "our own calculations"}, {"formula": "Bi", "share_of_atoms": 0.111}], "energy_above_that_mixture_meV_per_atom": -44}, "structure": {"cell": {"a": 8.122, "b": 4.439, "c": 10.893}, "sites": [["La", "4c", 0.2124, 0.25, 0.1555], ["Bi", "4c", 0.1119, 0.25, 0.4554], ["Te", "4c", 0.0871, 0.25, 0.8405]], "relaxed_in": "r²SCAN+rVV10", "before_relaxation": {"source": "a guess, made by putting other elements into a known structure and scaling its cell", "space_group": "Pnma", "cell": {"a": 8.316, "b": 4.428, "c": 10.931}, "sites": [["La", "4c", 0.2222, 0.25, 0.1564], ["Bi", "4c", 0.0894, 0.25, 0.4615], ["Te", "4c", 0.0934, 0.25, 0.8498]]}}, "notes_on_the_results": {"notes": ["DFT reaches this structure both by itself and after a learned potential has taken the relaxation's first steps. No distortion of lower symmetry was looked for, except any that an order of spins or orbitals brings, so the crystal may be unstable against one.", "With a gap as narrow as this crystal's, r²SCAN+rVV10 can put the wrong valley lowest, as it does in Ge.", "Through its 5 Te, La shares edges with 6 La, and corners with 8 La (La–Te–La 116 to 143°). That count leaves out Bi.", "The crystal lies 45 meV per atom above another structure of this formula, one built by analogy with a form of LaSbTe, in space group P4/nmm. That structure has a formation energy of −1.432 eV per atom and 32.5 Å³ per atom, and is listed with 6 atoms in its primitive cell. On its own mesh of k-points, that structure's gap is zero in r²SCAN+rVV10.", "No moments survive from a start with parallel spins.", "The band gap is indirect, from a point near k = (0.3, 0, 0) to Γ. At their nearest, the two edges' k-points lie 0.23 Å⁻¹ apart. The least direct gap lies at a point near k = (0, 0, 0.11). Here k is in the reciprocal axes of the conventional cell."], "on_the_method": {"known_error": "On compounds with a large volume per atom in our tests, it missed measured formation enthalpies by 0.06 eV per atom and volumes by 1.7% on average. Its competing phases and elements may have used any of our builds. Put on one zero, their energies agreed within 0.13 meV per atom in nine of ten, but about one magnetic run in fifty ended in another state."}}, "run_times": {"relaxation_and_ground_state": ["The learned potential PET-MAD, first guess at the structure, which DFT may not use (12 atoms): 10 s on 4 vCPUs (AMD EPYC).", "r²SCAN+rVV10 single point, 8 runs (12 atoms): from 11 s (36 k-points, light settings) to 32 s (128 k-points) on 4 vCPUs (Intel Xeon), summing to 3.2 min.", "r²SCAN+rVV10 relaxation, 2 runs (12 atoms, 6 steps): 11 s (45 k-points) and 14 s (48 k-points) on 16 vCPUs (Intel Xeon).", "r²SCAN+rVV10 single point with band energies (12 atoms, 60 k-points, bands at 97 k-points): 19 s on 16 vCPUs (Intel Xeon).", "r²SCAN+rVV10 single point with band energies, 2 runs (12 atoms, 60 k-points): 22 s (bands at 14 k-points) and 22 s (bands at 7 k-points) on 4 vCPUs (Intel Xeon).", "r²SCAN+rVV10+SOC single point with band energies, 2 runs (12 atoms, 36 k-points): 29 s (with a search for the band edges over many further k-points) and 38 s (bands at 15 k-points) on 16 vCPUs (Intel Xeon).", "Together these used 46 vCPU-minutes."]}}